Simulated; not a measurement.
{"formula": "Tl2Te2O5", "space_group": "P2_1/c", "property": "relaxed structure and formation energy", "method": {"name": "r²SCAN+rVV10", "program": "our DFT code", "known_error": "On layered crystals in our tests, it missed measured formation enthalpies by 0.08 eV per atom and volumes by 1.9% on average. Its competing phases and elements may have used any of our builds. Put on one zero, their energies agreed within 0.13 meV per atom in nine of ten, but about one magnetic run in fifty ended in another state."}, "notes": ["A learned potential took the relaxation's first steps, and DFT finished it. No distortion of lower symmetry was looked for, except any that an order of spins or orbitals brings, so the crystal may be unstable against one.", "The values with spin–orbit coupling rest on a further run, with no atom moved. All the others leave it out. In our tests on six compounds, our DFT code and VASP differed by 0.01 eV per atom on average in the coupling's effect on the formation energy.", "The hull is built from a list of measured and predicted phases of these elements, in the same method. Most of those were relaxed by a learned potential and then loosely by DFT, which in a few left the potential's cell as it was.", "Without spin–orbit coupling, which lowers free atoms of Tl, Pb, Bi and Po, the cohesive energy is too high.", "A label such as Tl1 counts that element's sites, in the structure's order.", "The formation energy is relative to hcp Tl, trigonal Te and O₂ molecules.", "Our list of phases has no other structure of this formula, so none was compared.", "The gap in r²SCAN+rVV10 is typically 20 to 30% too narrow, by our tests.", "With spin–orbit coupling a gap in r²SCAN+rVV10 is usually too narrow, so it needn't be nearer the real one than the gap without."], "caution": "Some of these results are doubtful; see the notes after them.", "structure": {"cell": {"a": 7.089, "b": 12.042, "c": 8.392, "beta": 115.87}, "sites": [["Tl", "4e", 0.009, 0.2125, 0.2773], ["Tl", "4e", 0.273, 0.5544, 0.0121], ["Te", "4e", 0.2823, 0.0297, 0.0036], ["Te", "4e", 0.4443, 0.2044, 0.7111], ["O", "4e", 0.2197, 0.173, 0.0956], ["O", "4e", 0.2272, 0.1274, 0.7376], ["O", "4e", 0.3814, 0.1548, 0.4811], ["O", "4e", 0.3764, 0.5462, 0.729], ["O", "4e", 0.4445, 0.5937, 0.4263]], "relaxed_in": "r²SCAN+rVV10", "before_relaxation": {"source": "a calculated one from the Materials Project", "space_group": "P2_1/c", "cell": {"a": 7.248, "b": 12.065, "c": 8.533, "beta": 114.7}, "sites": [["Tl", "4e", 0.0177, 0.2122, 0.2826], ["Tl", "4e", 0.2825, 0.5576, 0.0167], ["Te", "4e", 0.2917, 0.0296, 0.0117], ["Te", "4e", 0.4372, 0.2025, 0.7087], ["O", "4e", 0.2266, 0.1727, 0.1006], ["O", "4e", 0.2277, 0.1279, 0.7416], ["O", "4e", 0.3761, 0.1515, 0.4847], ["O", "4e", 0.3882, 0.5429, 0.7334], ["O", "4e", 0.4479, 0.5951, 0.433]]}}, "values": {"formation_energy_eV_per_atom": -1.075, "energy_above_hull_meV_per_atom": 0, "cohesive_energy_eV_per_atom": 3.74, "band_gap_eV": 2.81, "gap_is_direct": false, "least_direct_gap_eV": 2.88, "density_g_per_cm3": 7.67, "volume_Å3_per_atom": 17.91, "magnetic_order": "none", "formation_energy_with_spin_orbit_eV_per_atom": -1.027, "band_gap_with_spin_orbit_eV": 2.69, "least_direct_gap_with_spin_orbit_eV": 2.76, "dimensions_of_bonding": 2, "is_polar": false, "nearest_neighbours_Å": {"Te–O": 1.88, "Tl–O": 2.54}, "neighbours": {"Tl1": "4 O at 2.54 to 2.79 Å [TlO₄, all to one side, with angles of 62, 70, 78 and 117°; 1 more O at 3.24 Å]", "Tl2": "7 O at 2.68 to 3.35 Å, 3 Te (1 at 3.49, 1 at 3.71 and 1 at 3.75 Å) and 4 Tl at 3.56 to 3.81 Å [1 more Te at 3.92 Å]", "Te1": "5 O at 1.92 to 2.40 Å", "Te2": "4 O at 1.88 to 2.22 Å and 5 Tl at 3.49 to 3.75 Å", "O1": "2 Te at 2.02 and 2.08 Å (122° apart) and 2 Tl at 2.60 and 2.79 Å", "O2": "2 Te at 1.89 and 2.40 Å and 2 Tl at 2.58 and 3.00 Å", "O3": "1 Te at 1.88 Å and 3 Tl (1 at 2.54, 1 at 2.68 and 1 at 2.71 Å)", "O4": "2 Te at 1.94 and 2.22 Å (123° apart) and 2 Tl at 2.77 and 2.78 Å", "O5": "2 Te at 1.92 and 2.14 Å (103° apart) and 2 Tl at 3.18 and 3.24 Å"}, "lowest_mixture_of_other_formulas": [{"formula": "Tl2Te3O7", "space_group": "P-1", "share_of_atoms": 0.667, "formation_energy_eV_per_atom": -1.083, "structure_is_from": "the Materials Project"}, {"formula": "Tl2TeO3", "space_group": "Pban", "share_of_atoms": 0.333, "formation_energy_eV_per_atom": -1.019, "structure_is_from": "the Materials Project"}], "energy_above_that_mixture_meV_per_atom": -13}, "notes_on_the_results": {"notes": ["Through its 4 O, Tl1 shares edges with 3 Te, and corners with 6 Tl (Tl–O–Tl 75 to 149°) and 1 Te. Through its 7 O, Tl2 shares faces with 1 Tl and 1 Te, edges with 1 Tl and 3 Te, and corners with 4 Tl and 3 Te. Through its 5 O, Te1 shares edges with 3 Tl and 1 Te, and corners with 3 Tl and 3 Te (Te–O–Te 122 to 123°). Through its 4 O, Te2 shares a face with 1 Tl, edges with 3 Tl, and corners with 1 Tl and 3 Te (Te–O–Te 122 to 123°).", "The strongest bonds, judged by their lengths, form layers, and the shortest contact between those is Tl–O at 3.24 Å.", "The relaxed crystal is itself among the listed phases, one from the Materials Project, and the Materials Project or the COD lists a sample in its space group.", "No moments survive from a start with parallel spins.", "The band gap is indirect, from a point near k = (0, 0.22, 0) to a point near k = (0.18, 0, −0.21). At their nearest, the two edges' k-points lie 0.22 Å⁻¹ apart. The least direct gap lies at a point near k = (0.13, 0, −0.16). Here k is in the reciprocal axes of the conventional cell.", "Its band edges weren't searched for again with spin–orbit coupling, so its gap with that may be too wide."]}, "run_times": {"relaxation_and_ground_state": ["The learned potential PET-MAD, first guess at the structure, which DFT may not use (36 atoms): 14 s on 4 vCPUs (AMD EPYC).", "Our DFT code, r²SCAN+rVV10 single point (36 atoms, 20 k-points, spin-polarised): 17 s on 16 vCPUs (AMD EPYC).", "Our DFT code, r²SCAN+rVV10 single point (36 atoms, 12 k-points): 21 s on 4 vCPUs (AMD EPYC).", "Our DFT code, r²SCAN+rVV10 relaxation, 2 runs (36 atoms): 34 s (72 k-points, 2 steps) and 43 s (20 k-points, 12 steps) on 16 vCPUs (AMD EPYC).", "Our DFT code, r²SCAN+rVV10 single point with band energies, 4 runs (36 atoms, 20 k-points): from 13 s (bands at 10 k-points) to 46 s (bands at 70 k-points) on 16 vCPUs (AMD EPYC), summing to 1.8 min.", "Our DFT code, r²SCAN+rVV10+SOC single point with band energies (36 atoms, 12 k-points, bands at 17 k-points): 44 s on 16 vCPUs (AMD EPYC).", "Together these used 68 vCPU-minutes."]}}